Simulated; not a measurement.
{"formula": "Ca3Mg4Ag4", "space_group": "Immm", "property": "orbital make-up of the electronic states", "method": {"name": "r²SCAN, with Löwdin's projections of the states", "program": "our DFT code", "known_error": "In our tests on 61 crystals, our DFT code and VASP agreed within 0.05 eV on a centre and 1 point on a share nine times in ten, but another choice of orbitals often changes a share by 10 to 60% of itself, and typically moves a centre by 0.1 eV, or by 0.3 for an early metal's d and 0.7 for a metal's p."}, "notes": ["Our DFT code projects the states on free atoms' orbitals, made orthogonal by Löwdin's method, and our own script averages over energy, so counts and shares are approximate.", "A shell's centre is the mean energy of the middle 80% of its filled states, over all its element's atoms, and its marks are the means around their 10% and 90% points. Its count includes its share of the bonds, so a formally empty shell has one too.", "Energies are from the Fermi level, and states are counted down to −12 eV. A shell may have gaps between its marks, so its centre is a mean and needn't be a level. Weight in a distant band can pull a mark far out, and the centre too.", "Densities of states are of both spins, and are converged to about 5%, except beside narrow peaks and in dips. Those at the Fermi level are averaged over about 0.1 eV, so beside a steep edge they take in its tail.", "The empty d shell of Ca is projected on for the shares, and not for the counts.", "The d shell of Ca is wide enough to take in part of the neighbours' states, so its weight at the Fermi level can be too high."], "caution": "Some of these results are doubtful; see the notes after them.", "values": {"filled_shells": {"Ag 4d": {"electrons_per_atom": 9.9, "centre_eV": -5.27, "lower_mark_eV": -5.6, "upper_mark_eV": -4.7}}, "states_at_the_fermi_level_per_eV_per_atom": 0.49, "mean_states_per_eV_per_atom_in_ranges_from_the_fermi_level": {"−1.5 to 0 eV": 0.38, "−0.3 to 0 eV": 0.45, "0 to 0.3 eV": 0.52, "0 to 1.5 eV": 0.57}, "shares_at_the_fermi_level_percent": {"Ca 3d": 31, "Ag 4d": 2, "the rest": 67}, "states_at_the_fermi_level_per_eV_per_atom_of_its_element": {"Ca 3d": 0.57, "Ag 4d": 0.027}}, "structure": {"cell": {"a": 4.391, "b": 8.032, "c": 15.079}, "sites": [["Ca", "2a", 0, 0, 0], ["Ca", "4j", 0.5, 0, 0.3791], ["Mg", "8l", 0, 0.3057, 0.3256], ["Ag", "4h", 0, 0.1802, 0.5], ["Ag", "4i", 0, 0, 0.223]], "relaxed_in": "r²SCAN", "starting_structure": "a calculated one from the Alexandria database"}, "ground_state": {"method": "r²SCAN", "program": "our DFT code", "energy_above_hull_meV_per_atom": 29, "magnetic_order": "none"}, "notes_on_the_results": {"notes": ["Within 1.5 eV of the Fermi level the density of states, per eV and atom and averaged over about 0.1 eV, is highest (0.71) at +0.75 eV. Within 1.5 eV of the Fermi level it is lowest (0.29) at the lower end of that range.", "The rest of the states lies in shells that aren't named, such as most elements' outer s, or in no orbital, as between the atoms. At the Fermi level it is so large that the named shells are a poor description. Most metals' empty p shells aren't projected on, so their neighbours' counts and shares take in part of that weight."]}, "run_times": {"this_property": ["Our DFT code, r²SCAN single point with density of states, 2 runs (11 atoms, 9×9×9 k-mesh, 16×16×16 k-mesh for the density of states): 74 to 78 s each on 16 vCPUs (AMD EPYC).", "Of these, the runs added for the analysis of the shells (methods run: r²SCAN) used 20 vCPU-minutes.", "Of these, the runs added for the analysis of the Fermi level (methods run: r²SCAN) used 21 vCPU-minutes.", "A calculation may also rest on runs that weren't added for it."]}}